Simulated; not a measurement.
{"material": "amorphous Hf₀.₆Ti₀.₄O₁.₄₅N₀.₃₆ on GaN", "family": "amorphous insulators on GaN and silicon carbide", "design": {"channel": "GaN", "host": "Hf", "guest": "Ti", "share": 0.4, "nitrogen": 0.2}, "what": "one periodic stack of amorphous Hf₀.₆Ti₀.₄O₁.₄₅N₀.₃₆ and GaN(0001), with two interfaces", "formula": "Ga120Hf24Ti16H18N136O65", "method": "Quenched from the melt with the learned potential PET-MAD, and partly relaxed in r²SCAN with the channel's inner planes held. The barriers use this stack's line-up, HSE06 edges for the channel, and dielectric-dependent PBE0 edges for the vibrating glass. The channel is two mirrored halves, whose backs are capped with hydrogen and face each other across a gap.", "check_against_measurements": {"summary": "Barriers for holes were compared with 18 photoemission values from three groups, mostly of simple oxides on GaN. A change of insulator within one group's values was 0.63 eV off, against 1.03 eV for predicting no change, but among the metal oxides alone it was hardly better than predicting no change. Barriers for electrons failed the same check (1.6 eV off, no better than no change), and oxynitrides, the interface's own dipole and the other properties are unchecked.", "properties": {"barrier for holes": {"bar": "missed, with an error in a change of 0.63 eV, where 0.5 was allowed and predicting no change gives 1.03", "least_change_taken_as_resolved": "0.65 eV"}}, "failed": {"barrier for electrons": "an error in a change of 1.63 eV, against a bar of 0.50 and 1.60 for predicting no change"}}, "known_limit": "Against 12 measured cases on GaN and SiC, ten of this method's conduction edges were within about 0.8 eV, as often high as low. MgO's was about 3 eV too low, and that of an oxide of Al and Ti 1.5 eV too high. So a change in the barrier for electrons between insulators was no better than predicting none.", "caveats": ["By our own rule, a cell is partly crystallised if its cations' strongest Bragg peak is over half a perfect crystal's. Glassy ones have 0.15 to 0.4 of it, and some lie between.", "The hybrid's gaps of these glasses can miss those of real films by about 2 eV either way. Silica's is 9.9 eV against a measured 8.9 (Afanas'ev and Stesmans, 2000), and MgO's barriers on GaN are 2.3 eV for holes and 0.1 for electrons, against a measured 1.2 and 2.8 (Supardan and colleagues, 2019)."], "against_photoemission": "This very pair wasn't compared. In the check's HfO₂ on GaN, the barrier for holes is 0.31 eV above the median of 2 series of measurements (whose values span 1.3 eV). Nitrogen moves the valence edge, and this design may miss by another amount.", "quench_ps": 13.8, "partly_crystallised": false, "strongest_bragg_peak_of_the_cations": 0.337, "barriers_ev": {"electrons": 0.61, "holes": 0.264}, "r2scan_gap_at_one_k_point_ev": 2.263, "largest_force_left_ev_angstrom": 0.109, "structure_from_learned_potential": {"lattice_angstrom": [[9.567, 5.524, 0.0], [-9.567, 5.524, 0.0], [0.0, 0.0, 46.378]], "sites_fractional": [["Ga", 0.0039, 0.4998, 0.6044], ["Ga", 0.1653, 0.8333, 0.6026], ["Ga", 0.9981, 0.9977, 0.6073], ["Ga", 0.1652, 0.3323, 0.6051], ["Ga", 0.3346, 0.6682, 0.6055], ["Ga", 0.3327, 0.1679, 0.6023], ["Ga", 0.5018, 0.5038, 0.6038], ["Ga", 0.6668, 0.8338, 0.6042], ["Ga", 0.4981, 0.9992, 0.6049], ["Ga", 0.6668, 0.332, 0.6046], ["Ga", 0.8347, 0.6685, 0.605], ["Ga", 0.8359, 0.1657, 0.6056], ["N", 0.168, 0.6661, 0.5907], ["N", 0.3333, 0.0013, 0.5902], ["N", 0.1636, 0.1644, 0.5911], ["N", 0.3323, 0.5011, 0.5912], ["N", 0.4985, 0.8339, 0.5911], ["N", 0.5032, 0.3367, 0.5906], ["N", 0.6679, 0.667, 0.5905], ["N", 0.8336, 0.9997, 0.5913], ["N", 0.6673, 0.1644, 0.5916], ["N", 0.8349, 0.5001, 0.5921], ["N", 1.0, 0.835, 0.5908], ["N", 0.0003, 0.3322, 0.5905], ["Ga", 0.1671, 0.6661, 0.5488], ["Ga", 0.3337, 0.0001, 0.5484], ["Ga", 0.1652, 0.1659, 0.5492], ["Ga", 0.3328, 0.5002, 0.5491], ["Ga", 0.4997, 0.8333, 0.5491], ["Ga", 0.501, 0.3343, 0.5486], ["Ga", 0.667, 0.6668, 0.5488], ["Ga", 0.8339, 0.0003, 0.5494], ["Ga", 0.6672, 0.166, 0.5493], ["Ga", 0.8338, 0.5003, 0.5494], ["Ga", 0.9997, 0.8342, 0.549], ["Ga", 1.0, 0.3328, 0.5489], ["N", 0.0, 0.5, 0.5352], ["N", 0.1667, 0.8333, 0.5352], ["N", 0.0, 0.0, 0.5352], ["N", 0.1667, 0.3333, 0.5352], ["N", 0.3333, 0.6667, 0.5352], ["N", 0.3333, 0.1667, 0.5352], ["N", 0.5, 0.5, 0.5352], ["N", 0.6667, 0.8333, 0.5352], ["N", 0.5, 0.0, 0.5352], ["N", 0.6667, 0.3333, 0.5352], ["N", 0.8333, 0.6667, 0.5352], ["N", 0.8333, 0.1667, 0.5352], ["Ga", 0.0, 0.5, 0.493], ["Ga", 0.1667, 0.8333, 0.493], ["Ga", 0.0, 0.0, 0.493], ["Ga", 0.1667, 0.3333, 0.493], ["Ga", 0.3333, 0.6667, 0.493], ["Ga", 0.3333, 0.1667, 0.493], ["Ga", 0.5, 0.5, 0.493], ["Ga", 0.6667, 0.8333, 0.493], ["Ga", 0.5, 0.0, 0.493], ["Ga", 0.6667, 0.3333, 0.493], ["Ga", 0.8333, 0.6667, 0.493], ["Ga", 0.8333, 0.1667, 0.493], ["N", 0.1667, 0.6667, 0.4792], ["N", 0.3333, 1.0, 0.4792], ["N", 0.1667, 0.1667, 0.4792], ["N", 0.3333, 0.5, 0.4792], ["N", 0.5, 0.8333, 0.4792], ["N", 0.5, 0.3333, 0.4792], ["N", 0.6667, 0.6667, 0.4792], ["N", 0.8333, 1.0, 0.4792], ["N", 0.6667, 0.1667, 0.4792], ["N", 0.8333, 0.5, 0.4792], ["N", 0.0, 0.8333, 0.4792], ["N", 1.0, 0.3333, 0.4792], ["Ga", 0.1667, 0.6667, 0.437], ["Ga", 0.3333, 1.0, 0.437], ["Ga", 0.1667, 0.1667, 0.437], ["Ga", 0.3333, 0.5, 0.437], ["Ga", 0.5, 0.8333, 0.437], ["Ga", 0.5, 0.3333, 0.437], ["Ga", 0.6667, 0.6667, 0.437], ["Ga", 0.8333, 1.0, 0.437], ["Ga", 0.6667, 0.1667, 0.437], ["Ga", 0.8333, 0.5, 0.437], ["Ga", 0.0, 0.8333, 0.437], ["Ga", 1.0, 0.3333, 0.437], ["N", 0.0, 0.5, 0.4232], ["N", 0.1667, 0.8333, 0.4232], ["N", 0.0, 0.0, 0.4232], ["N", 0.1667, 0.3333, 0.4232], ["N", 0.3333, 0.6667, 0.4232], ["N", 0.3333, 0.1667, 0.4232], ["N", 0.5, 0.5, 0.4232], ["N", 0.6667, 0.8333, 0.4232], ["N", 0.5, 0.0, 0.4232], ["N", 0.6667, 0.3333, 0.4232], ["N", 0.8333, 0.6667, 0.4232], ["N", 0.8333, 0.1667, 0.4232], ["Ga", 0.0, 0.5, 0.381], ["Ga", 0.1667, 0.8333, 0.381], ["Ga", 0.0, 0.0, 0.381], ["Ga", 0.1667, 0.3333, 0.381], ["Ga", 0.3333, 0.6667, 0.381], ["Ga", 0.3333, 0.1667, 0.381], ["Ga", 0.5, 0.5, 0.381], ["Ga", 0.6667, 0.8333, 0.381], ["Ga", 0.5, 0.0, 0.381], ["Ga", 0.6667, 0.3333, 0.381], ["Ga", 0.8333, 0.6667, 0.381], ["Ga", 0.8333, 0.1667, 0.381], ["N", 0.1667, 0.6667, 0.3672], ["N", 0.3333, 1.0, 0.3672], ["N", 0.1667, 0.1667, 0.3672], ["N", 0.3333, 0.5, 0.3672], ["N", 0.5, 0.8333, 0.3672], ["N", 0.5, 0.3333, 0.3672], ["N", 0.6667, 0.6667, 0.3672], ["N", 0.8333, 1.0, 0.3672], ["N", 0.6667, 0.1667, 0.3672], ["N", 0.8333, 0.5, 0.3672], ["N", 0.0, 0.8333, 0.3672], ["N", 1.0, 0.3333, 0.3672], ["H", 0.3333, 1.0, 0.3452], ["H", 0.1667, 0.1667, 0.3452], ["H", 0.3333, 0.5, 0.3452], ["H", 0.5, 0.8333, 0.3452], ["H", 0.6667, 0.6667, 0.3452], ["H", 0.6667, 0.1667, 0.3452], ["H", 0.8333, 0.5, 0.3452], ["H", 0.0, 0.8333, 0.3452], ["H", 1.0, 0.3333, 0.3452], ["Ga", 0.0011, 0.4969, 0.0017], ["Ga", 0.1682, 0.8303, 0.9979], ["Ga", 0.9998, 1.0, 0.0077], ["Ga", 0.1665, 0.3346, 0.0028], ["Ga", 0.3335, 0.6659, 0.9998], ["Ga", 0.3342, 0.1668, 0.9981], ["Ga", 0.5013, 0.4994, 0.9988], ["Ga", 0.6657, 0.8343, 0.9993], ["Ga", 0.5022, 0.0029, 0.9991], ["Ga", 0.6662, 0.3338, 0.9963], ["Ga", 0.8356, 0.6632, 0.0009], ["Ga", 0.8315, 0.1702, 0.0013], ["N", 0.1676, 0.6661, 0.014], ["N", 0.3319, 0.9981, 0.0123], ["N", 0.1679, 0.1663, 0.0144], ["N", 0.3355, 0.5, 0.0143], ["N", 0.5008, 0.8359, 0.0135], ["N", 0.5003, 0.3332, 0.0134], ["N", 0.6693, 0.6689, 0.0129], ["N", 0.8318, 0.9996, 0.0141], ["N", 0.6644, 0.1698, 0.014], ["N", 0.8327, 0.4956, 0.014], ["N", 0.0017, 0.8327, 0.0135], ["N", 0.0003, 0.3318, 0.0156], ["Ga", 0.1673, 0.6668, 0.0558], ["Ga", 0.3334, 0.9998, 0.055], ["Ga", 0.1694, 0.1684, 0.0569], ["Ga", 0.3348, 0.5009, 0.0561], ["Ga", 0.4999, 0.8341, 0.0556], ["Ga", 0.5009, 0.3336, 0.0551], ["Ga", 0.6664, 0.6667, 0.0554], ["Ga", 0.8311, 0.9997, 0.0568], ["Ga", 0.6654, 0.1678, 0.0556], ["Ga", 0.8321, 0.4977, 0.0558], ["Ga", 0.0006, 0.8312, 0.0566], ["Ga", 0.9999, 0.3334, 0.0569], ["N", 0.0, 0.5, 0.0698], ["N", 0.1667, 0.8333, 0.0698], ["N", 0.0, 0.0, 0.0698], ["N", 0.1667, 0.3333, 0.0698], ["N", 0.3333, 0.6667, 0.0698], ["N", 0.3333, 0.1667, 0.0698], ["N", 0.5, 0.5, 0.0698], ["N", 0.6667, 0.8333, 0.0698], ["N", 0.5, 0.0, 0.0698], ["N", 0.6667, 0.3333, 0.0698], ["N", 0.8333, 0.6667, 0.0698], ["N", 0.8333, 0.1667, 0.0698], ["Ga", 0.0, 0.5, 0.112], ["Ga", 0.1667, 0.8333, 0.112], ["Ga", 0.0, 0.0, 0.112], ["Ga", 0.1667, 0.3333, 0.112], ["Ga", 0.3333, 0.6667, 0.112], ["Ga", 0.3333, 0.1667, 0.112], ["Ga", 0.5, 0.5, 0.112], ["Ga", 0.6667, 0.8333, 0.112], ["Ga", 0.5, 0.0, 0.112], ["Ga", 0.6667, 0.3333, 0.112], ["Ga", 0.8333, 0.6667, 0.112], ["Ga", 0.8333, 0.1667, 0.112], ["N", 0.1667, 0.6667, 0.1258], ["N", 0.3333, 1.0, 0.1258], ["N", 0.1667, 0.1667, 0.1258], ["N", 0.3333, 0.5, 0.1258], ["N", 0.5, 0.8333, 0.1258], ["N", 0.5, 0.3333, 0.1258], ["N", 0.6667, 0.6667, 0.1258], ["N", 0.8333, 1.0, 0.1258], ["N", 0.6667, 0.1667, 0.1258], ["N", 0.8333, 0.5, 0.1258], ["N", 0.0, 0.8333, 0.1258], ["N", 1.0, 0.3333, 0.1258], ["Ga", 0.1667, 0.6667, 0.168], ["Ga", 0.3333, 1.0, 0.168], ["Ga", 0.1667, 0.1667, 0.168], ["Ga", 0.3333, 0.5, 0.168], ["Ga", 0.5, 0.8333, 0.168], ["Ga", 0.5, 0.3333, 0.168], ["Ga", 0.6667, 0.6667, 0.168], ["Ga", 0.8333, 1.0, 0.168], ["Ga", 0.6667, 0.1667, 0.168], ["Ga", 0.8333, 0.5, 0.168], ["Ga", 0.0, 0.8333, 0.168], ["Ga", 1.0, 0.3333, 0.168], ["N", 0.0, 0.5, 0.1818], ["N", 0.1667, 0.8333, 0.1818], ["N", 0.0, 0.0, 0.1818], ["N", 0.1667, 0.3333, 0.1818], ["N", 0.3333, 0.6667, 0.1818], ["N", 0.3333, 0.1667, 0.1818], ["N", 0.5, 0.5, 0.1818], ["N", 0.6667, 0.8333, 0.1818], ["N", 0.5, 0.0, 0.1818], ["N", 0.6667, 0.3333, 0.1818], ["N", 0.8333, 0.6667, 0.1818], ["N", 0.8333, 0.1667, 0.1818], ["Ga", 0.0, 0.5, 0.224], ["Ga", 0.1667, 0.8333, 0.224], ["Ga", 0.0, 0.0, 0.224], ["Ga", 0.1667, 0.3333, 0.224], ["Ga", 0.3333, 0.6667, 0.224], ["Ga", 0.3333, 0.1667, 0.224], ["Ga", 0.5, 0.5, 0.224], ["Ga", 0.6667, 0.8333, 0.224], ["Ga", 0.5, 0.0, 0.224], ["Ga", 0.6667, 0.3333, 0.224], ["Ga", 0.8333, 0.6667, 0.224], ["Ga", 0.8333, 0.1667, 0.224], ["N", 0.1667, 0.6667, 0.2378], ["N", 0.3333, 1.0, 0.2378], ["N", 0.1667, 0.1667, 0.2378], ["N", 0.3333, 0.5, 0.2378], ["N", 0.5, 0.8333, 0.2378], ["N", 0.5, 0.3333, 0.2378], ["N", 0.6667, 0.6667, 0.2378], ["N", 0.8333, 1.0, 0.2378], ["N", 0.6667, 0.1667, 0.2378], ["N", 0.8333, 0.5, 0.2378], ["N", 0.0, 0.8333, 0.2378], ["N", 1.0, 0.3333, 0.2378], ["H", 0.3333, 1.0, 0.2598], ["H", 0.1667, 0.1667, 0.2598], ["H", 0.3333, 0.5, 0.2598], ["H", 0.5, 0.8333, 0.2598], ["H", 0.6667, 0.6667, 0.2598], ["H", 0.6667, 0.1667, 0.2598], ["H", 0.8333, 0.5, 0.2598], ["H", 0.0, 0.8333, 0.2598], ["H", 1.0, 0.3333, 0.2598], ["N", 0.977, 0.9941, 0.6482], ["O", 0.3576, 0.1984, 0.6419], ["O", 0.4243, 0.573, 0.8022], ["O", 0.1964, 0.3489, 0.7491], ["O", 0.9472, 0.9785, 0.8255], ["O", 0.9255, 0.883, 0.8783], ["Hf", 0.3522, 0.3398, 0.7248], ["O", 0.2388, 0.1812, 0.8603], ["N", 0.5077, 0.511, 0.9575], ["O", 0.1594, 0.3266, 0.9623], ["Hf", 0.4809, 0.1627, 0.9344], ["N", 0.5962, 0.571, 0.8571], ["Hf", 0.0313, 0.6316, 0.9356], ["O", 0.6816, 0.5174, 0.7964], ["O", 0.3195, 0.4842, 0.8532], ["Hf", 0.4041, 0.3777, 0.8721], ["Hf", 0.1713, 0.5018, 0.6728], ["O", 0.6472, 0.8162, 0.6429], ["Hf", 0.9942, 0.2961, 0.9373], ["Ti", 0.7705, 0.2098, 0.7798], ["Ti", 0.6905, 0.5191, 0.9405], ["O", 0.449, 0.3043, 0.6903], ["O", 0.8681, 0.6394, 0.851], ["O", 0.5368, 0.4619, 0.7419], ["O", 0.0472, 0.301, 0.8558], ["O", 0.0162, 0.4817, 0.6442], ["O", 0.3325, 0.6774, 0.647], ["N", 0.1947, 0.6858, 0.6955], ["O", 0.2401, 0.8996, 0.7443], ["Hf", 0.4038, 0.0565, 0.7672], ["O", 0.6515, 0.1541, 0.907], ["N", 0.8292, 0.173, 0.9617], ["N", 0.1553, 0.1833, 0.6988], ["O", 0.3436, 0.1052, 0.8053], ["O", 0.5061, 0.8435, 0.6962], ["O", 0.909, 0.203, 0.8065], ["Ti", 0.7861, 0.6963, 0.8861], ["Hf", 0.6779, 0.1555, 0.8656], ["Hf", 0.1813, 0.4861, 0.8834], ["O", 0.3258, 0.9939, 0.6897], ["N", 0.3328, 0.178, 0.9578], ["O", 0.5057, 0.2906, 0.8496], ["Hf", 0.3446, 0.7858, 0.7297], ["O", 0.2124, 0.6888, 0.9029], ["Ti", 0.3365, 0.0968, 0.8431], ["O", 0.3502, 0.6637, 0.961], ["O", 0.8624, 0.1853, 0.6456], ["O", 0.4044, 0.7577, 0.8515], ["Hf", 0.9972, 0.114, 0.8771], ["Hf", 0.1616, 0.9991, 0.717], ["O", 0.1822, 0.6355, 0.7558], ["Hf", 0.0179, 0.5995, 0.7794], ["Ti", 0.9929, 0.6487, 0.7092], ["Ti", 0.9181, 0.4986, 0.8776], ["O", 0.0275, 0.7535, 0.8014], ["N", 0.1709, 0.3267, 0.6464], ["Hf", 0.3269, 0.3419, 0.9393], ["N", 0.7952, 0.3572, 0.8516], ["Hf", 0.0065, 0.8391, 0.8363], ["O", 0.1491, 0.2851, 0.905], ["N", 0.894, 0.5785, 0.7454], ["Hf", 0.6819, 0.0383, 0.7152], ["Ti", 0.3694, 0.8511, 0.8896], ["O", 0.8687, 0.0593, 0.6991], ["Hf", 0.4954, 0.6793, 0.9354], ["Ti", 0.0059, 0.1511, 0.6671], ["Ti", 0.9846, 0.3749, 0.8268], ["Ti", 0.7986, 0.0112, 0.8226], ["Hf", 0.6904, 0.4489, 0.7586], ["N", 0.0018, 0.8179, 0.699], ["O", 0.6705, 0.677, 0.9147], ["O", 0.3651, 0.9931, 0.9056], ["O", 0.1716, 0.8191, 0.6422], ["O", 0.0717, 0.5451, 0.8539], ["O", 0.4647, 0.9939, 0.6448], ["O", 0.3647, 0.5188, 0.9075], ["N", 0.6492, 0.3475, 0.9549], ["O", 0.4761, 0.0223, 0.8524], ["O", 0.8406, 0.6876, 0.6441], ["Hf", 0.4886, 0.1647, 0.6692], ["O", 0.8619, 0.4033, 0.7931], ["O", 0.5151, 0.85, 0.9093], ["O", 0.3348, 0.1645, 0.7426], ["O", 0.8481, 0.6381, 0.9614], ["O", 0.0324, 0.0363, 0.7448], ["O", 0.006, 0.3458, 0.6931], ["O", 0.4125, 0.6617, 0.7438], ["O", 0.6573, 0.8518, 0.9589], ["O", 0.6528, 0.0705, 0.8082], ["O", 0.6654, 0.1813, 0.6929], ["O", 0.6226, 0.8325, 0.8206], ["Ti", 0.8694, 0.813, 0.6708], ["O", 0.4575, 0.3199, 0.909], ["Hf", 0.2794, 0.5296, 0.7718], ["Ti", 0.0128, 0.1689, 0.7298], ["N", 0.8536, 0.5894, 0.9066], ["O", 0.5265, 0.0323, 0.9587], ["O", 0.196, 0.9177, 0.8511], ["O", 0.1395, 0.7934, 0.9593], ["O", 0.0104, 0.4803, 0.9616], ["Hf", 0.842, 0.3384, 0.6687], ["Hf", 0.6906, 0.0264, 0.9357], ["Hf", 0.5336, 0.6944, 0.6732], ["O", 0.8651, 0.5093, 0.6882], ["O", 0.513, 0.9831, 0.742], ["O", 0.4814, 0.5069, 0.6442], ["O", 0.381, 0.8798, 0.7933], ["N", 0.992, 0.4315, 0.9059], ["N", 0.8263, 0.1563, 0.7479], ["Hf", 0.6846, 0.4669, 0.8356], ["O", 0.6657, 0.3046, 0.6446], ["N", 0.7962, 0.0644, 0.8592], ["Ti", 0.3004, 0.8348, 0.6653], ["O", 0.8894, 0.1029, 0.9129], ["Ti", 0.4891, 0.9023, 0.8221], ["Ti", 0.3395, 0.345, 0.6613], ["Ti", 0.4852, 0.6429, 0.837], ["O", 0.6137, 0.24, 0.7665], ["O", 0.1202, 0.491, 0.8014], ["O", 0.7035, 0.7313, 0.6923], ["O", 0.3452, 0.4874, 0.6908]]}, "structure_after_r2scan": {"lattice_angstrom": [[9.567, 5.524, 0.0], [-9.567, 5.524, 0.0], [0.0, 0.0, 46.378]], "sites_fractional": [["Ga", 0.0042, 0.5005, 0.6045], ["Ga", 0.1655, 0.8338, 0.6027], ["Ga", 0.9977, 0.9981, 0.6074], ["Ga", 0.1656, 0.333, 0.6053], ["Ga", 0.3348, 0.6693, 0.6055], ["Ga", 0.3333, 0.1686, 0.6023], ["Ga", 0.5024, 0.5047, 0.6038], ["Ga", 0.6662, 0.8345, 0.6041], ["Ga", 0.4982, 0.9998, 0.6049], ["Ga", 0.6674, 0.3329, 0.6047], ["Ga", 0.835, 0.6691, 0.6051], ["Ga", 0.8362, 0.1666, 0.6058], ["N", 0.1683, 0.667, 0.5908], ["N", 0.3334, 0.0018, 0.5903], ["N", 0.1639, 0.1649, 0.5912], ["N", 0.3329, 0.5021, 0.5912], ["N", 0.4981, 0.8347, 0.591], ["N", 0.5037, 0.3376, 0.5906], ["N", 0.6686, 0.668, 0.5906], ["N", 0.8338, 0.0006, 0.5914], ["N", 0.6676, 0.1651, 0.5917], ["N", 0.8355, 0.5008, 0.5921], ["N", 0.0001, 0.8356, 0.5909], ["N", 0.0007, 0.333, 0.5906], ["Ga", 0.1671, 0.6662, 0.5489], ["Ga", 0.3337, 0.0002, 0.5485], ["Ga", 0.1651, 0.166, 0.5492], ["Ga", 0.3327, 0.5003, 0.5492], ["Ga", 0.4995, 0.8334, 0.5491], ["Ga", 0.5011, 0.3345, 0.5487], ["Ga", 0.6671, 0.6669, 0.5489], ["Ga", 0.834, 0.0005, 0.5495], ["Ga", 0.6671, 0.166, 0.5494], ["Ga", 0.8338, 0.5004, 0.5495], ["Ga", 0.9997, 0.8344, 0.5491], ["Ga", 0.0001, 0.3329, 0.549], ["N", 0.0, 0.5, 0.5352], ["N", 0.1667, 0.8333, 0.5352], ["N", 0.0, 0.0, 0.5352], ["N", 0.1667, 0.3333, 0.5352], ["N", 0.3333, 0.6667, 0.5352], ["N", 0.3333, 0.1667, 0.5352], ["N", 0.5, 0.5, 0.5352], ["N", 0.6667, 0.8333, 0.5352], ["N", 0.5, 0.0, 0.5352], ["N", 0.6667, 0.3333, 0.5352], ["N", 0.8333, 0.6667, 0.5352], ["N", 0.8333, 0.1667, 0.5352], ["Ga", 0.0, 0.5, 0.493], ["Ga", 0.1667, 0.8333, 0.493], ["Ga", 0.0, 0.0, 0.493], ["Ga", 0.1667, 0.3333, 0.493], ["Ga", 0.3333, 0.6667, 0.493], ["Ga", 0.3333, 0.1667, 0.493], ["Ga", 0.5, 0.5, 0.493], ["Ga", 0.6667, 0.8333, 0.493], ["Ga", 0.5, 0.0, 0.493], ["Ga", 0.6667, 0.3333, 0.493], ["Ga", 0.8333, 0.6667, 0.493], ["Ga", 0.8333, 0.1667, 0.493], ["N", 0.1667, 0.6667, 0.4792], ["N", 0.3333, 1.0, 0.4792], ["N", 0.1667, 0.1667, 0.4792], ["N", 0.3333, 0.5, 0.4792], ["N", 0.5, 0.8333, 0.4792], ["N", 0.5, 0.3333, 0.4792], ["N", 0.6667, 0.6667, 0.4792], ["N", 0.8333, 1.0, 0.4792], ["N", 0.6667, 0.1667, 0.4792], ["N", 0.8333, 0.5, 0.4792], ["N", 0.0, 0.8333, 0.4792], ["N", 1.0, 0.3333, 0.4792], ["Ga", 0.1667, 0.6667, 0.437], ["Ga", 0.3333, 1.0, 0.437], ["Ga", 0.1667, 0.1667, 0.437], ["Ga", 0.3333, 0.5, 0.437], ["Ga", 0.5, 0.8333, 0.437], ["Ga", 0.5, 0.3333, 0.437], ["Ga", 0.6667, 0.6667, 0.437], ["Ga", 0.8333, 1.0, 0.437], ["Ga", 0.6667, 0.1667, 0.437], ["Ga", 0.8333, 0.5, 0.437], ["Ga", 0.0, 0.8333, 0.437], ["Ga", 1.0, 0.3333, 0.437], ["N", 0.0, 0.5, 0.4232], ["N", 0.1667, 0.8333, 0.4232], ["N", 0.0, 0.0, 0.4232], ["N", 0.1667, 0.3333, 0.4232], ["N", 0.3333, 0.6667, 0.4232], ["N", 0.3333, 0.1667, 0.4232], ["N", 0.5, 0.5, 0.4232], ["N", 0.6667, 0.8333, 0.4232], ["N", 0.5, 0.0, 0.4232], ["N", 0.6667, 0.3333, 0.4232], ["N", 0.8333, 0.6667, 0.4232], ["N", 0.8333, 0.1667, 0.4232], ["Ga", 0.0, 0.5, 0.381], ["Ga", 0.1667, 0.8333, 0.381], ["Ga", 0.0, 0.0, 0.381], ["Ga", 0.1667, 0.3333, 0.381], ["Ga", 0.3333, 0.6667, 0.381], ["Ga", 0.3333, 0.1667, 0.381], ["Ga", 0.5, 0.5, 0.381], ["Ga", 0.6667, 0.8333, 0.381], ["Ga", 0.5, 0.0, 0.381], ["Ga", 0.6667, 0.3333, 0.381], ["Ga", 0.8333, 0.6667, 0.381], ["Ga", 0.8333, 0.1667, 0.381], ["N", 0.1667, 0.6667, 0.3672], ["N", 0.3333, 1.0, 0.3672], ["N", 0.1667, 0.1667, 0.3672], ["N", 0.3333, 0.5, 0.3672], ["N", 0.5, 0.8333, 0.3672], ["N", 0.5, 0.3333, 0.3672], ["N", 0.6667, 0.6667, 0.3672], ["N", 0.8333, 1.0, 0.3672], ["N", 0.6667, 0.1667, 0.3672], ["N", 0.8333, 0.5, 0.3672], ["N", 0.0, 0.8333, 0.3672], ["N", 1.0, 0.3333, 0.3672], ["H", 0.3333, 1.0, 0.3452], ["H", 0.1667, 0.1667, 0.3452], ["H", 0.3333, 0.5, 0.3452], ["H", 0.5, 0.8333, 0.3452], ["H", 0.6667, 0.6667, 0.3452], ["H", 0.6667, 0.1667, 0.3452], ["H", 0.8333, 0.5, 0.3452], ["H", 0.0, 0.8333, 0.3452], ["H", 1.0, 0.3333, 0.3452], ["Ga", 0.0006, 0.4964, 0.0013], ["Ga", 0.1671, 0.8301, 0.9987], ["Ga", 0.999, 0.9997, 0.0073], ["Ga", 0.1663, 0.3344, 0.0027], ["Ga", 0.3324, 0.6646, 0.9992], ["Ga", 0.3342, 0.1669, 0.9984], ["Ga", 0.4998, 0.4983, 0.9985], ["Ga", 0.664, 0.8327, 0.9986], ["Ga", 0.5014, 0.0027, 0.9996], ["Ga", 0.6664, 0.3346, 0.998], ["Ga", 0.8343, 0.663, 0.0001], ["Ga", 0.8305, 0.1696, 0.0012], ["N", 0.1675, 0.6651, 0.014], ["N", 0.3316, 0.9981, 0.0127], ["N", 0.1671, 0.166, 0.0144], ["N", 0.3348, 0.4998, 0.0143], ["N", 0.4999, 0.8346, 0.0132], ["N", 0.4995, 0.3332, 0.0139], ["N", 0.6685, 0.6685, 0.0126], ["N", 0.8301, 0.9978, 0.0139], ["N", 0.6642, 0.1689, 0.0145], ["N", 0.8341, 0.4979, 0.0142], ["N", 0.9999, 0.8321, 0.0136], ["N", 0.9999, 0.3314, 0.0155], ["Ga", 0.1673, 0.6664, 0.0557], ["Ga", 0.3334, 1.0, 0.0551], ["Ga", 0.1691, 0.1683, 0.0568], ["Ga", 0.3348, 0.501, 0.0559], ["Ga", 0.4996, 0.8337, 0.0553], ["Ga", 0.5006, 0.3338, 0.0553], ["Ga", 0.6664, 0.6667, 0.0552], ["Ga", 0.8308, 0.9994, 0.0566], ["Ga", 0.6655, 0.1677, 0.0559], ["Ga", 0.8326, 0.4985, 0.0558], ["Ga", 0.0001, 0.831, 0.0564], ["Ga", 0.9999, 0.3335, 0.0568], ["N", 0.0, 0.5, 0.0698], ["N", 0.1667, 0.8333, 0.0698], ["N", 0.0, 0.0, 0.0698], ["N", 0.1667, 0.3333, 0.0698], ["N", 0.3333, 0.6667, 0.0698], ["N", 0.3333, 0.1667, 0.0698], ["N", 0.5, 0.5, 0.0698], ["N", 0.6667, 0.8333, 0.0698], ["N", 0.5, 0.0, 0.0698], ["N", 0.6667, 0.3333, 0.0698], ["N", 0.8333, 0.6667, 0.0698], ["N", 0.8333, 0.1667, 0.0698], ["Ga", 0.0, 0.5, 0.112], ["Ga", 0.1667, 0.8333, 0.112], ["Ga", 0.0, 0.0, 0.112], ["Ga", 0.1667, 0.3333, 0.112], ["Ga", 0.3333, 0.6667, 0.112], ["Ga", 0.3333, 0.1667, 0.112], ["Ga", 0.5, 0.5, 0.112], ["Ga", 0.6667, 0.8333, 0.112], ["Ga", 0.5, 0.0, 0.112], ["Ga", 0.6667, 0.3333, 0.112], ["Ga", 0.8333, 0.6667, 0.112], ["Ga", 0.8333, 0.1667, 0.112], ["N", 0.1667, 0.6667, 0.1258], ["N", 0.3333, 1.0, 0.1258], ["N", 0.1667, 0.1667, 0.1258], ["N", 0.3333, 0.5, 0.1258], ["N", 0.5, 0.8333, 0.1258], ["N", 0.5, 0.3333, 0.1258], ["N", 0.6667, 0.6667, 0.1258], ["N", 0.8333, 1.0, 0.1258], ["N", 0.6667, 0.1667, 0.1258], ["N", 0.8333, 0.5, 0.1258], ["N", 0.0, 0.8333, 0.1258], ["N", 1.0, 0.3333, 0.1258], ["Ga", 0.1667, 0.6667, 0.168], ["Ga", 0.3333, 1.0, 0.168], ["Ga", 0.1667, 0.1667, 0.168], ["Ga", 0.3333, 0.5, 0.168], ["Ga", 0.5, 0.8333, 0.168], ["Ga", 0.5, 0.3333, 0.168], ["Ga", 0.6667, 0.6667, 0.168], ["Ga", 0.8333, 1.0, 0.168], ["Ga", 0.6667, 0.1667, 0.168], ["Ga", 0.8333, 0.5, 0.168], ["Ga", 0.0, 0.8333, 0.168], ["Ga", 1.0, 0.3333, 0.168], ["N", 0.0, 0.5, 0.1818], ["N", 0.1667, 0.8333, 0.1818], ["N", 0.0, 0.0, 0.1818], ["N", 0.1667, 0.3333, 0.1818], ["N", 0.3333, 0.6667, 0.1818], ["N", 0.3333, 0.1667, 0.1818], ["N", 0.5, 0.5, 0.1818], ["N", 0.6667, 0.8333, 0.1818], ["N", 0.5, 0.0, 0.1818], ["N", 0.6667, 0.3333, 0.1818], ["N", 0.8333, 0.6667, 0.1818], ["N", 0.8333, 0.1667, 0.1818], ["Ga", 0.0, 0.5, 0.224], ["Ga", 0.1667, 0.8333, 0.224], ["Ga", 0.0, 0.0, 0.224], ["Ga", 0.1667, 0.3333, 0.224], ["Ga", 0.3333, 0.6667, 0.224], ["Ga", 0.3333, 0.1667, 0.224], ["Ga", 0.5, 0.5, 0.224], ["Ga", 0.6667, 0.8333, 0.224], ["Ga", 0.5, 0.0, 0.224], ["Ga", 0.6667, 0.3333, 0.224], ["Ga", 0.8333, 0.6667, 0.224], ["Ga", 0.8333, 0.1667, 0.224], ["N", 0.1667, 0.6667, 0.2378], ["N", 0.3333, 1.0, 0.2378], ["N", 0.1667, 0.1667, 0.2378], ["N", 0.3333, 0.5, 0.2378], ["N", 0.5, 0.8333, 0.2378], ["N", 0.5, 0.3333, 0.2378], ["N", 0.6667, 0.6667, 0.2378], ["N", 0.8333, 1.0, 0.2378], ["N", 0.6667, 0.1667, 0.2378], ["N", 0.8333, 0.5, 0.2378], ["N", 0.0, 0.8333, 0.2378], ["N", 1.0, 0.3333, 0.2378], ["H", 0.3333, 1.0, 0.2598], ["H", 0.1667, 0.1667, 0.2598], ["H", 0.3333, 0.5, 0.2598], ["H", 0.5, 0.8333, 0.2598], ["H", 0.6667, 0.6667, 0.2598], ["H", 0.6667, 0.1667, 0.2598], ["H", 0.8333, 0.5, 0.2598], ["H", 0.0, 0.8333, 0.2598], ["H", 1.0, 0.3333, 0.2598], ["N", 0.9764, 0.9938, 0.6486], ["O", 0.3607, 0.2018, 0.6418], ["O", 0.4198, 0.5709, 0.7997], ["O", 0.1945, 0.351, 0.748], ["O", 0.9536, 0.9953, 0.8305], ["O", 0.9234, 0.8765, 0.8791], ["Hf", 0.3541, 0.3441, 0.7246], ["O", 0.3014, 0.213, 0.8599], ["N", 0.503, 0.5078, 0.9575], ["O", 0.1611, 0.3252, 0.9623], ["Hf", 0.4872, 0.1682, 0.936], ["N", 0.6333, 0.5759, 0.8546], ["Hf", 0.0232, 0.6341, 0.9368], ["O", 0.684, 0.5236, 0.7966], ["O", 0.3547, 0.4834, 0.8532], ["Hf", 0.4597, 0.3991, 0.8726], ["Hf", 0.1739, 0.5059, 0.6729], ["O", 0.6419, 0.8177, 0.6425], ["Hf", 0.9953, 0.294, 0.9374], ["Ti", 0.7723, 0.2182, 0.7793], ["Ti", 0.6817, 0.5092, 0.94], ["O", 0.4482, 0.3052, 0.6902], ["O", 0.9044, 0.6478, 0.8512], ["O", 0.537, 0.4723, 0.7409], ["O", 0.0556, 0.2791, 0.8538], ["O", 0.0175, 0.4845, 0.6443], ["O", 0.3319, 0.6792, 0.6468], ["N", 0.1986, 0.6892, 0.6954], ["O", 0.2444, 0.9078, 0.7449], ["Hf", 0.4118, 0.0661, 0.767], ["O", 0.6521, 0.1583, 0.9076], ["N", 0.8278, 0.166, 0.9618], ["N", 0.1552, 0.185, 0.6988], ["O", 0.3704, 0.1248, 0.8055], ["O", 0.5093, 0.8476, 0.6963], ["O", 0.9119, 0.209, 0.8049], ["Ti", 0.7869, 0.6841, 0.8857], ["Hf", 0.6756, 0.1723, 0.8662], ["Hf", 0.1849, 0.438, 0.8803], ["O", 0.3279, 0.997, 0.6899], ["N", 0.3334, 0.1775, 0.9581], ["O", 0.5645, 0.2909, 0.8518], ["Hf", 0.3461, 0.7927, 0.73], ["O", 0.1697, 0.7249, 0.9014], ["Ti", 0.3625, 0.1058, 0.8433], ["O", 0.3456, 0.6572, 0.9603], ["O", 0.8646, 0.1885, 0.6456], ["O", 0.416, 0.7464, 0.846], ["Hf", 0.9652, 0.0879, 0.8768], ["Hf", 0.1624, 0.0013, 0.7179], ["O", 0.1778, 0.6425, 0.7549], ["Hf", 0.0196, 0.6095, 0.7805], ["Ti", 0.996, 0.649, 0.7101], ["Ti", 0.9637, 0.5213, 0.8781], ["O", 0.0304, 0.7705, 0.8006], ["N", 0.1716, 0.3269, 0.6465], ["Hf", 0.3236, 0.3359, 0.9385], ["N", 0.839, 0.3701, 0.8539], ["Hf", 0.0168, 0.8506, 0.8369], ["O", 0.1344, 0.2585, 0.9063], ["N", 0.8957, 0.5811, 0.7464], ["Hf", 0.682, 0.0395, 0.7149], ["Ti", 0.3462, 0.8614, 0.8905], ["O", 0.8706, 0.0659, 0.6991], ["Hf", 0.4899, 0.6755, 0.9341], ["Ti", 0.0078, 0.1527, 0.6672], ["Ti", 0.9899, 0.3749, 0.8274], ["Ti", 0.8013, 0.02, 0.8213], ["Hf", 0.689, 0.4592, 0.7584], ["N", 0.0053, 0.818, 0.6996], ["O", 0.6616, 0.6664, 0.9126], ["O", 0.3659, 0.0141, 0.9054], ["O", 0.1699, 0.8222, 0.6422], ["O", 0.11, 0.5359, 0.8536], ["O", 0.465, 0.9967, 0.6446], ["O", 0.365, 0.5014, 0.9071], ["N", 0.6525, 0.3488, 0.9573], ["O", 0.4772, 0.0112, 0.8533], ["O", 0.8427, 0.6881, 0.6441], ["Hf", 0.4909, 0.1673, 0.6692], ["O", 0.8577, 0.4172, 0.7981], ["O", 0.4833, 0.8379, 0.9095], ["O", 0.3382, 0.1712, 0.7428], ["O", 0.842, 0.6385, 0.9605], ["O", 0.0325, 0.038, 0.7448], ["O", 0.0088, 0.3509, 0.6931], ["O", 0.4105, 0.667, 0.7438], ["O", 0.6506, 0.8451, 0.9578], ["O", 0.6533, 0.0778, 0.8064], ["O", 0.6669, 0.1835, 0.6928], ["O", 0.6367, 0.8392, 0.8168], ["Ti", 0.8739, 0.8129, 0.671], ["O", 0.487, 0.3357, 0.9117], ["Hf", 0.2717, 0.5311, 0.7704], ["Ti", 0.0152, 0.1725, 0.7297], ["N", 0.8464, 0.5731, 0.9061], ["O", 0.5243, 0.0323, 0.9595], ["O", 0.2063, 0.9314, 0.8508], ["O", 0.1348, 0.7935, 0.9607], ["O", 0.0059, 0.4769, 0.9616], ["Hf", 0.8444, 0.3417, 0.669], ["Hf", 0.6851, 0.0237, 0.9359], ["Hf", 0.5347, 0.6976, 0.6733], ["O", 0.8676, 0.5118, 0.6889], ["O", 0.517, 0.9904, 0.7419], ["O", 0.4832, 0.5092, 0.644], ["O", 0.3837, 0.883, 0.7927], ["N", 0.0234, 0.4431, 0.9064], ["N", 0.8269, 0.1609, 0.7478], ["Hf", 0.7294, 0.4741, 0.8334], ["O", 0.6684, 0.3081, 0.6446], ["N", 0.7799, 0.0635, 0.8581], ["Ti", 0.2988, 0.8387, 0.6654], ["O", 0.8696, 0.0964, 0.9122], ["Ti", 0.4949, 0.9017, 0.8208], ["Ti", 0.3419, 0.3476, 0.6611], ["Ti", 0.4981, 0.644, 0.833], ["O", 0.6209, 0.2524, 0.7653], ["O", 0.114, 0.4927, 0.7994], ["O", 0.7074, 0.7377, 0.6918], ["O", 0.3474, 0.4913, 0.6904]]}, "definitions": "The barrier for holes is the channel's valence edge less the insulator's, and that for electrons is the insulator's conduction edge less the channel's. By our own rule, the glass's valence edge passes over one filled level for every 20 anions, which in oxides usually puts it 0.2 to 0.7 eV under the highest, and with nitrogen can put it further. Its conduction edge passes over up to as many empty levels that are spread over fewer than ten atoms.", "run_times": ["r²SCAN and HSE06 on the channel's crystal (4 atoms): 11 s on 16 vCPUs (Intel Xeon).", "melt, quench and vibrations of the glass with PET-MAD, 6 runs (104 atoms): 2,170 to 2,314 s each on 4 vCPUs (AMD EPYC).", "r²SCAN relaxation of the glass in the DFT code, 6 runs (104 atoms): 270 to 651 s each on 16 vCPUs (AMD EPYC, Intel Xeon).", "levels of the glass in the DFT code, once with HSE06 and twice with dielectric-dependent PBE0, 6 runs (104 atoms): 491 to 787 s each on 16 vCPUs (AMD EPYC).", "melt and quench of the insulator on the channel with PET-MAD, 10 runs (289 atoms): 822 to 1,958 s each on 16 vCPUs (AMD EPYC, Intel Xeon).", "r²SCAN relaxation of the stack in the DFT code, 10 runs (379 atoms): 500 to 854 s each on 16 vCPUs (AMD EPYC, Intel Xeon)."]}